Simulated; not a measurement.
{"material": "amorphous Zr₀.₈Sr₀.₂O₁.₈ on GaN", "family": "amorphous insulators on GaN and silicon carbide", "design": {"channel": "GaN", "host": "Zr", "guest": "Sr", "share": 0.2, "nitrogen": 0}, "what": "one periodic stack of amorphous Zr₀.₈Sr₀.₂O₁.₈ and GaN(0001), with two interfaces", "formula": "Ga120Sr7Zr28H18N120O72", "method": "Quenched from the melt with the learned potential PET-MAD, and partly relaxed in r²SCAN with the channel's inner planes held. The barriers use this stack's line-up, HSE06 edges for the channel, and dielectric-dependent PBE0 edges for the vibrating glass. The channel is two mirrored halves, whose backs are capped with hydrogen and face each other across a gap.", "check_against_measurements": {"summary": "Barriers for holes were compared with 18 photoemission values from three groups, mostly of simple oxides on GaN. A change of insulator within one group's values was 0.63 eV off, against 1.03 eV for predicting no change, but among the metal oxides alone it was hardly better than predicting no change. Barriers for electrons failed the same check (1.6 eV off, no better than no change), and oxynitrides, the interface's own dipole and the other properties are unchecked.", "properties": {"barrier for holes": {"bar": "missed, with an error in a change of 0.63 eV, where 0.5 was allowed and predicting no change gives 1.03", "least_change_taken_as_resolved": "0.65 eV"}}, "failed": {"barrier for electrons": "an error in a change of 1.63 eV, against a bar of 0.50 and 1.60 for predicting no change"}}, "known_limit": "Against 12 measured cases on GaN and SiC, ten of this method's conduction edges were within about 0.8 eV, as often high as low. MgO's was about 3 eV too low, and that of an oxide of Al and Ti 1.5 eV too high. So a change in the barrier for electrons between insulators was no better than predicting none.", "caveats": ["By our own rule, a cell is partly crystallised if its cations' strongest Bragg peak is over half a perfect crystal's. Glassy ones have 0.15 to 0.4 of it, and some lie between.", "The hybrid's gaps of these glasses can miss those of real films by about 2 eV either way. Silica's is 9.9 eV against a measured 8.9 (Afanas'ev and Stesmans, 2000), and MgO's barriers on GaN are 2.3 eV for holes and 0.1 for electrons, against a measured 1.2 and 2.8 (Supardan and colleagues, 2019)."], "against_photoemission": "This very pair wasn't compared. In the check's ZrO₂ on GaN, the insulator's conduction edge over the channel's valence edge is 0.32 eV below one group's measured value, and the barrier for holes is 0.75 eV above one group's measured value. This design may miss by another amount.", "quench_ps": 13.8, "partly_crystallised": false, "strongest_bragg_peak_of_the_cations": 0.271, "barriers_ev": {"electrons": 1.553, "holes": 1.119}, "r2scan_gap_at_one_k_point_ev": 2.205, "largest_force_left_ev_angstrom": 0.081, "structure_from_learned_potential": {"lattice_angstrom": [[9.567, 5.524, 0.0], [-9.567, 5.524, 0.0], [0.0, 0.0, 45.208]], "sites_fractional": [["Ga", 0.0012, 0.4988, 0.6214], ["Ga", 0.1697, 0.8341, 0.617], ["Ga", 0.0016, 0.9964, 0.6199], ["Ga", 0.1668, 0.3329, 0.6133], ["Ga", 0.335, 0.6699, 0.6201], ["Ga", 0.3346, 0.1638, 0.6214], ["Ga", 0.5075, 0.4993, 0.6243], ["Ga", 0.6627, 0.8297, 0.6211], ["Ga", 0.4984, 0.997, 0.6182], ["Ga", 0.6698, 0.3308, 0.6201], ["Ga", 0.8372, 0.6683, 0.6211], ["Ga", 0.8339, 0.1602, 0.6228], ["N", 0.1664, 0.6632, 0.6057], ["N", 0.3346, 0.002, 0.6047], ["N", 0.1692, 0.1666, 0.6066], ["N", 0.3383, 0.5006, 0.6086], ["N", 0.5003, 0.8314, 0.6051], ["N", 0.5006, 0.3316, 0.6074], ["N", 0.6671, 0.6654, 0.6073], ["N", 0.833, 0.994, 0.6069], ["N", 0.6701, 0.1643, 0.6066], ["N", 0.8357, 0.4989, 0.6069], ["N", 0.0009, 0.8313, 0.6052], ["N", 0.999, 0.3317, 0.6065], ["Ga", 0.1663, 0.6656, 0.5628], ["Ga", 0.3338, 0.0008, 0.5622], ["Ga", 0.1672, 0.1648, 0.5624], ["Ga", 0.3366, 0.5021, 0.5632], ["Ga", 0.5007, 0.8333, 0.5626], ["Ga", 0.5001, 0.3334, 0.5639], ["Ga", 0.6668, 0.6666, 0.564], ["Ga", 0.8327, 0.999, 0.5637], ["Ga", 0.6676, 0.1667, 0.5634], ["Ga", 0.8337, 0.5002, 0.5635], ["Ga", 0.9992, 0.8324, 0.5626], ["Ga", 0.9977, 0.333, 0.5627], ["N", 0.0, 0.5, 0.549], ["N", 0.1667, 0.8333, 0.549], ["N", 0.0, 0.0, 0.549], ["N", 0.1667, 0.3333, 0.549], ["N", 0.3333, 0.6667, 0.549], ["N", 0.3333, 0.1667, 0.549], ["N", 0.5, 0.5, 0.549], ["N", 0.6667, 0.8333, 0.549], ["N", 0.5, 0.0, 0.549], ["N", 0.6667, 0.3333, 0.549], ["N", 0.8333, 0.6667, 0.549], ["N", 0.8333, 0.1667, 0.549], ["Ga", 0.0, 0.5, 0.5057], ["Ga", 0.1667, 0.8333, 0.5057], ["Ga", 0.0, 0.0, 0.5057], ["Ga", 0.1667, 0.3333, 0.5057], ["Ga", 0.3333, 0.6667, 0.5057], ["Ga", 0.3333, 0.1667, 0.5057], ["Ga", 0.5, 0.5, 0.5057], ["Ga", 0.6667, 0.8333, 0.5057], ["Ga", 0.5, 0.0, 0.5057], ["Ga", 0.6667, 0.3333, 0.5057], ["Ga", 0.8333, 0.6667, 0.5057], ["Ga", 0.8333, 0.1667, 0.5057], ["N", 0.1667, 0.6667, 0.4916], ["N", 0.3333, 1.0, 0.4916], ["N", 0.1667, 0.1667, 0.4916], ["N", 0.3333, 0.5, 0.4916], ["N", 0.5, 0.8333, 0.4916], ["N", 0.5, 0.3333, 0.4916], ["N", 0.6667, 0.6667, 0.4916], ["N", 0.8333, 1.0, 0.4916], ["N", 0.6667, 0.1667, 0.4916], ["N", 0.8333, 0.5, 0.4916], ["N", 0.0, 0.8333, 0.4916], ["N", 1.0, 0.3333, 0.4916], ["Ga", 0.1667, 0.6667, 0.4483], ["Ga", 0.3333, 1.0, 0.4483], ["Ga", 0.1667, 0.1667, 0.4483], ["Ga", 0.3333, 0.5, 0.4483], ["Ga", 0.5, 0.8333, 0.4483], ["Ga", 0.5, 0.3333, 0.4483], ["Ga", 0.6667, 0.6667, 0.4483], ["Ga", 0.8333, 1.0, 0.4483], ["Ga", 0.6667, 0.1667, 0.4483], ["Ga", 0.8333, 0.5, 0.4483], ["Ga", 0.0, 0.8333, 0.4483], ["Ga", 1.0, 0.3333, 0.4483], ["N", 0.0, 0.5, 0.4341], ["N", 0.1667, 0.8333, 0.4341], ["N", 0.0, 0.0, 0.4341], ["N", 0.1667, 0.3333, 0.4341], ["N", 0.3333, 0.6667, 0.4341], ["N", 0.3333, 0.1667, 0.4341], ["N", 0.5, 0.5, 0.4341], ["N", 0.6667, 0.8333, 0.4341], ["N", 0.5, 0.0, 0.4341], ["N", 0.6667, 0.3333, 0.4341], ["N", 0.8333, 0.6667, 0.4341], ["N", 0.8333, 0.1667, 0.4341], ["Ga", 0.0, 0.5, 0.3908], ["Ga", 0.1667, 0.8333, 0.3908], ["Ga", 0.0, 0.0, 0.3908], ["Ga", 0.1667, 0.3333, 0.3908], ["Ga", 0.3333, 0.6667, 0.3908], ["Ga", 0.3333, 0.1667, 0.3908], ["Ga", 0.5, 0.5, 0.3908], ["Ga", 0.6667, 0.8333, 0.3908], ["Ga", 0.5, 0.0, 0.3908], ["Ga", 0.6667, 0.3333, 0.3908], ["Ga", 0.8333, 0.6667, 0.3908], ["Ga", 0.8333, 0.1667, 0.3908], ["N", 0.1667, 0.6667, 0.3767], ["N", 0.3333, 1.0, 0.3767], ["N", 0.1667, 0.1667, 0.3767], ["N", 0.3333, 0.5, 0.3767], ["N", 0.5, 0.8333, 0.3767], ["N", 0.5, 0.3333, 0.3767], ["N", 0.6667, 0.6667, 0.3767], ["N", 0.8333, 1.0, 0.3767], ["N", 0.6667, 0.1667, 0.3767], ["N", 0.8333, 0.5, 0.3767], ["N", 0.0, 0.8333, 0.3767], ["N", 1.0, 0.3333, 0.3767], ["H", 0.3333, 1.0, 0.3541], ["H", 0.1667, 0.1667, 0.3541], ["H", 0.3333, 0.5, 0.3541], ["H", 0.5, 0.8333, 0.3541], ["H", 0.6667, 0.6667, 0.3541], ["H", 0.6667, 0.1667, 0.3541], ["H", 0.8333, 0.5, 0.3541], ["H", 0.0, 0.8333, 0.3541], ["H", 1.0, 0.3333, 0.3541], ["Ga", 0.0012, 0.5041, 0.9993], ["Ga", 0.1671, 0.8322, 0.0005], ["Ga", 0.0033, 0.0006, 0.0006], ["Ga", 0.172, 0.3368, 0.9987], ["Ga", 0.3356, 0.6673, 0.0002], ["Ga", 0.335, 0.1706, 0.0014], ["Ga", 0.5057, 0.509, 0.9984], ["Ga", 0.671, 0.8399, 0.0008], ["Ga", 0.4988, 0.0005, 0.0015], ["Ga", 0.6681, 0.339, 1.0], ["Ga", 0.8334, 0.6701, 0.999], ["Ga", 0.8372, 0.1696, 0.0021], ["N", 0.1676, 0.6669, 0.0145], ["N", 0.3325, 0.0008, 0.0148], ["N", 0.1685, 0.1699, 0.0147], ["N", 0.3364, 0.5012, 0.0137], ["N", 0.5008, 0.8352, 0.0143], ["N", 0.5028, 0.3395, 0.0137], ["N", 0.67, 0.6719, 0.0147], ["N", 0.838, 0.0045, 0.0152], ["N", 0.6683, 0.1701, 0.0139], ["N", 0.8351, 0.5034, 0.0139], ["N", 0.0012, 0.833, 0.0139], ["N", 0.0044, 0.3391, 0.0134], ["Ga", 0.1667, 0.6665, 0.0574], ["Ga", 0.3328, 0.9998, 0.0577], ["Ga", 0.1667, 0.1673, 0.0574], ["Ga", 0.3339, 0.4997, 0.0569], ["Ga", 0.5, 0.8331, 0.0575], ["Ga", 0.5007, 0.3349, 0.0571], ["Ga", 0.667, 0.6669, 0.0572], ["Ga", 0.834, 0.0002, 0.0579], ["Ga", 0.6669, 0.1675, 0.0574], ["Ga", 0.8339, 0.5008, 0.0571], ["Ga", 0.9999, 0.8329, 0.0572], ["Ga", 0.0016, 0.335, 0.057], ["N", 0.0, 0.5, 0.0716], ["N", 0.1667, 0.8333, 0.0716], ["N", 0.0, 0.0, 0.0716], ["N", 0.1667, 0.3333, 0.0716], ["N", 0.3333, 0.6667, 0.0716], ["N", 0.3333, 0.1667, 0.0716], ["N", 0.5, 0.5, 0.0716], ["N", 0.6667, 0.8333, 0.0716], ["N", 0.5, 0.0, 0.0716], ["N", 0.6667, 0.3333, 0.0716], ["N", 0.8333, 0.6667, 0.0716], ["N", 0.8333, 0.1667, 0.0716], ["Ga", 0.0, 0.5, 0.1149], ["Ga", 0.1667, 0.8333, 0.1149], ["Ga", 0.0, 0.0, 0.1149], ["Ga", 0.1667, 0.3333, 0.1149], ["Ga", 0.3333, 0.6667, 0.1149], ["Ga", 0.3333, 0.1667, 0.1149], ["Ga", 0.5, 0.5, 0.1149], ["Ga", 0.6667, 0.8333, 0.1149], ["Ga", 0.5, 0.0, 0.1149], ["Ga", 0.6667, 0.3333, 0.1149], ["Ga", 0.8333, 0.6667, 0.1149], ["Ga", 0.8333, 0.1667, 0.1149], ["N", 0.1667, 0.6667, 0.1291], ["N", 0.3333, 1.0, 0.1291], ["N", 0.1667, 0.1667, 0.1291], ["N", 0.3333, 0.5, 0.1291], ["N", 0.5, 0.8333, 0.1291], ["N", 0.5, 0.3333, 0.1291], ["N", 0.6667, 0.6667, 0.1291], ["N", 0.8333, 1.0, 0.1291], ["N", 0.6667, 0.1667, 0.1291], ["N", 0.8333, 0.5, 0.1291], ["N", 0.0, 0.8333, 0.1291], ["N", 1.0, 0.3333, 0.1291], ["Ga", 0.1667, 0.6667, 0.1723], ["Ga", 0.3333, 1.0, 0.1723], ["Ga", 0.1667, 0.1667, 0.1723], ["Ga", 0.3333, 0.5, 0.1723], ["Ga", 0.5, 0.8333, 0.1723], ["Ga", 0.5, 0.3333, 0.1723], ["Ga", 0.6667, 0.6667, 0.1723], ["Ga", 0.8333, 1.0, 0.1723], ["Ga", 0.6667, 0.1667, 0.1723], ["Ga", 0.8333, 0.5, 0.1723], ["Ga", 0.0, 0.8333, 0.1723], ["Ga", 1.0, 0.3333, 0.1723], ["N", 0.0, 0.5, 0.1865], ["N", 0.1667, 0.8333, 0.1865], ["N", 0.0, 0.0, 0.1865], ["N", 0.1667, 0.3333, 0.1865], ["N", 0.3333, 0.6667, 0.1865], ["N", 0.3333, 0.1667, 0.1865], ["N", 0.5, 0.5, 0.1865], ["N", 0.6667, 0.8333, 0.1865], ["N", 0.5, 0.0, 0.1865], ["N", 0.6667, 0.3333, 0.1865], ["N", 0.8333, 0.6667, 0.1865], ["N", 0.8333, 0.1667, 0.1865], ["Ga", 0.0, 0.5, 0.2298], ["Ga", 0.1667, 0.8333, 0.2298], ["Ga", 0.0, 0.0, 0.2298], ["Ga", 0.1667, 0.3333, 0.2298], ["Ga", 0.3333, 0.6667, 0.2298], ["Ga", 0.3333, 0.1667, 0.2298], ["Ga", 0.5, 0.5, 0.2298], ["Ga", 0.6667, 0.8333, 0.2298], ["Ga", 0.5, 0.0, 0.2298], ["Ga", 0.6667, 0.3333, 0.2298], ["Ga", 0.8333, 0.6667, 0.2298], ["Ga", 0.8333, 0.1667, 0.2298], ["N", 0.1667, 0.6667, 0.244], ["N", 0.3333, 1.0, 0.244], ["N", 0.1667, 0.1667, 0.244], ["N", 0.3333, 0.5, 0.244], ["N", 0.5, 0.8333, 0.244], ["N", 0.5, 0.3333, 0.244], ["N", 0.6667, 0.6667, 0.244], ["N", 0.8333, 1.0, 0.244], ["N", 0.6667, 0.1667, 0.244], ["N", 0.8333, 0.5, 0.244], ["N", 0.0, 0.8333, 0.244], ["N", 1.0, 0.3333, 0.244], ["H", 0.3333, 1.0, 0.2665], ["H", 0.1667, 0.1667, 0.2665], ["H", 0.3333, 0.5, 0.2665], ["H", 0.5, 0.8333, 0.2665], ["H", 0.6667, 0.6667, 0.2665], ["H", 0.6667, 0.1667, 0.2665], ["H", 0.8333, 0.5, 0.2665], ["H", 0.0, 0.8333, 0.2665], ["H", 1.0, 0.3333, 0.2665], ["O", 0.31, 0.7145, 0.7146], ["Zr", 0.5008, 0.6755, 0.8367], ["Zr", 0.1172, 0.6468, 0.8637], ["O", 0.1592, 0.3187, 0.9578], ["Zr", 0.0348, 0.1524, 0.7488], ["O", 0.479, 0.9873, 0.6586], ["O", 0.71, 0.0101, 0.789], ["O", 0.1574, 0.6459, 0.7721], ["O", 0.5928, 0.4919, 0.7901], ["Zr", 0.2975, 0.0241, 0.8658], ["O", 0.5979, 0.062, 0.7059], ["O", 0.3671, 0.4642, 0.8299], ["O", 0.6686, 0.3259, 0.6615], ["O", 0.792, 0.3388, 0.8147], ["Zr", 0.6721, 0.1631, 0.9382], ["Zr", 0.6406, 0.0327, 0.7493], ["O", 0.6663, 0.5853, 0.7278], ["Zr", 0.4963, 0.8493, 0.6874], ["O", 0.3103, 0.8395, 0.9069], ["O", 0.3296, 0.1404, 0.6627], ["O", 0.0524, 0.0087, 0.722], ["Zr", 0.0806, 0.036, 0.8136], ["O", 0.6814, 0.3445, 0.9584], ["Zr", 0.492, 0.8576, 0.8874], ["O", 0.944, 0.9446, 0.7794], ["O", 0.7077, 0.5662, 0.9053], ["O", 0.4988, 0.0205, 0.9604], ["O", 0.8424, 0.1731, 0.9599], ["O", 0.5058, 0.1537, 0.9105], ["Sr", 0.1516, 0.3518, 0.8609], ["O", 0.2297, 0.0551, 0.9041], ["Zr", 0.8457, 0.0062, 0.8701], ["O", 0.858, 0.1521, 0.6615], ["O", 0.908, 0.6017, 0.8436], ["O", 0.9789, 0.1399, 0.8311], ["O", 0.1493, 0.5404, 0.8966], ["Sr", 0.6974, 0.7582, 0.7689], ["O", 0.3333, 0.6927, 0.6606], ["O", 0.7799, 0.3311, 0.9073], ["O", 0.537, 0.325, 0.7103], ["O", 0.9983, 0.1594, 0.896], ["Zr", 0.6612, 0.7105, 0.9335], ["Sr", 0.9045, 0.3087, 0.6997], ["O", 0.0306, 0.9902, 0.6595], ["Zr", 0.8527, 0.7169, 0.8738], ["O", 0.3399, 0.1662, 0.961], ["Zr", 0.3805, 0.0843, 0.7596], ["Zr", 0.3549, 0.7104, 0.7593], ["O", 0.4196, 0.2861, 0.7604], ["O", 0.1195, 0.2959, 0.7193], ["O", 0.3168, 0.6532, 0.9601], ["O", 0.3338, 0.0454, 0.7164], ["Zr", 0.3182, 0.0061, 0.9369], ["O", 0.1815, 0.8375, 0.6577], ["Zr", 0.6585, 0.415, 0.7508], ["Sr", 0.4651, 0.349, 0.9256], ["O", 0.5149, 0.7063, 0.9056], ["Zr", 0.8367, 0.5208, 0.931], ["O", 0.8375, 0.6636, 0.6615], ["Zr", 0.1546, 0.9699, 0.6888], ["Sr", 0.0313, 0.7889, 0.7584], ["O", 0.6842, 0.8539, 0.961], ["Zr", 0.0025, 0.1558, 0.9401], ["Zr", 0.3654, 0.4006, 0.788], ["O", 0.4808, 0.0236, 0.8593], ["O", 0.9998, 0.5292, 0.9576], ["O", 0.8171, 0.6583, 0.9582], ["O", 0.6816, 0.6356, 0.8443], ["O", 0.1837, 0.8282, 0.9592], ["O", 0.6297, 0.8264, 0.6622], ["O", 0.3517, 0.5185, 0.7567], ["O", 0.6408, 0.8684, 0.8551], ["O", 0.2149, 0.9914, 0.785], ["Zr", 0.7153, 0.4824, 0.8241], ["O", 0.8054, 0.4502, 0.7188], ["O", 0.0827, 0.7762, 0.7088], ["Zr", 0.7034, 0.5126, 0.6873], ["O", 0.7873, 0.1577, 0.8555], ["O", 0.166, 0.8392, 0.8506], ["O", 0.8405, 0.0972, 0.7335], ["O", 0.3546, 0.7091, 0.8555], ["Zr", 0.1848, 0.6572, 0.9341], ["Zr", 0.8319, 0.1764, 0.8116], ["O", 0.815, 0.8485, 0.9003], ["O", 0.0222, 0.504, 0.6627], ["O", 0.9869, 0.6602, 0.9001], ["O", 0.4276, 0.9228, 0.763], ["O", 0.0069, 0.0058, 0.9602], ["O", 0.0838, 0.5003, 0.8326], ["O", 0.596, 0.334, 0.8529], ["O", 0.5251, 0.5357, 0.9582], ["O", 0.5262, 0.4941, 0.6647], ["O", 0.6686, 0.0347, 0.9045], ["Sr", 0.3694, 0.4169, 0.709], ["O", 0.94, 0.9039, 0.8487], ["Zr", 0.9899, 0.487, 0.7939], ["Zr", 0.1565, 0.6795, 0.6832], ["Zr", 0.6502, 0.2081, 0.8729], ["O", 0.6073, 0.2008, 0.7599], ["O", 0.8478, 0.548, 0.7795], ["O", 0.5751, 0.8315, 0.7309], ["O", 0.17, 0.2236, 0.7859], ["Sr", 0.8432, 0.9628, 0.6893], ["Zr", 0.5057, 0.1626, 0.6851], ["O", 0.9694, 0.3081, 0.779], ["O", 0.4894, 0.7183, 0.7951], ["O", 0.2518, 0.1403, 0.8406]]}, "structure_after_r2scan": {"lattice_angstrom": [[9.567, 5.524, 0.0], [-9.567, 5.524, 0.0], [0.0, 0.0, 45.208]], "sites_fractional": [["Ga", 0.9962, 0.4947, 0.6217], ["Ga", 0.1648, 0.8301, 0.6173], ["Ga", 0.9962, 0.9929, 0.6199], ["Ga", 0.163, 0.3304, 0.6138], ["Ga", 0.3307, 0.6675, 0.6206], ["Ga", 0.3288, 0.1597, 0.6212], ["Ga", 0.5006, 0.4958, 0.6249], ["Ga", 0.6571, 0.8268, 0.6213], ["Ga", 0.4939, 0.9942, 0.6189], ["Ga", 0.6639, 0.3279, 0.6211], ["Ga", 0.831, 0.6639, 0.6223], ["Ga", 0.8287, 0.1588, 0.6228], ["N", 0.162, 0.6596, 0.6058], ["N", 0.3298, 0.9979, 0.6047], ["N", 0.1642, 0.1635, 0.6065], ["N", 0.3337, 0.4987, 0.6084], ["N", 0.4955, 0.8291, 0.6053], ["N", 0.4956, 0.3289, 0.6076], ["N", 0.6622, 0.6623, 0.6077], ["N", 0.8282, 0.9921, 0.607], ["N", 0.6645, 0.1622, 0.6068], ["N", 0.8309, 0.4957, 0.6074], ["N", 0.9956, 0.827, 0.6055], ["N", 0.9953, 0.3289, 0.6065], ["Ga", 0.1659, 0.6653, 0.563], ["Ga", 0.3335, 0.0002, 0.5624], ["Ga", 0.1668, 0.1646, 0.5626], ["Ga", 0.3361, 0.502, 0.5635], ["Ga", 0.5001, 0.8333, 0.5628], ["Ga", 0.4997, 0.3332, 0.5642], ["Ga", 0.6664, 0.6663, 0.5643], ["Ga", 0.832, 0.9987, 0.5639], ["Ga", 0.6667, 0.1665, 0.5637], ["Ga", 0.833, 0.4999, 0.564], ["Ga", 0.9985, 0.8317, 0.5629], ["Ga", 0.9973, 0.3329, 0.5628], ["N", 0.0, 0.5, 0.549], ["N", 0.1667, 0.8333, 0.549], ["N", 0.0, 0.0, 0.549], ["N", 0.1667, 0.3333, 0.549], ["N", 0.3333, 0.6667, 0.549], ["N", 0.3333, 0.1667, 0.549], ["N", 0.5, 0.5, 0.549], ["N", 0.6667, 0.8333, 0.549], ["N", 0.5, 0.0, 0.549], ["N", 0.6667, 0.3333, 0.549], ["N", 0.8333, 0.6667, 0.549], ["N", 0.8333, 0.1667, 0.549], ["Ga", 0.0, 0.5, 0.5057], ["Ga", 0.1667, 0.8333, 0.5057], ["Ga", 0.0, 0.0, 0.5057], ["Ga", 0.1667, 0.3333, 0.5057], ["Ga", 0.3333, 0.6667, 0.5057], ["Ga", 0.3333, 0.1667, 0.5057], ["Ga", 0.5, 0.5, 0.5057], ["Ga", 0.6667, 0.8333, 0.5057], ["Ga", 0.5, 0.0, 0.5057], ["Ga", 0.6667, 0.3333, 0.5057], ["Ga", 0.8333, 0.6667, 0.5057], ["Ga", 0.8333, 0.1667, 0.5057], ["N", 0.1667, 0.6667, 0.4916], ["N", 0.3333, 1.0, 0.4916], ["N", 0.1667, 0.1667, 0.4916], ["N", 0.3333, 0.5, 0.4916], ["N", 0.5, 0.8333, 0.4916], ["N", 0.5, 0.3333, 0.4916], ["N", 0.6667, 0.6667, 0.4916], ["N", 0.8333, 1.0, 0.4916], ["N", 0.6667, 0.1667, 0.4916], ["N", 0.8333, 0.5, 0.4916], ["N", 0.0, 0.8333, 0.4916], ["N", 1.0, 0.3333, 0.4916], ["Ga", 0.1667, 0.6667, 0.4483], ["Ga", 0.3333, 1.0, 0.4483], ["Ga", 0.1667, 0.1667, 0.4483], ["Ga", 0.3333, 0.5, 0.4483], ["Ga", 0.5, 0.8333, 0.4483], ["Ga", 0.5, 0.3333, 0.4483], ["Ga", 0.6667, 0.6667, 0.4483], ["Ga", 0.8333, 1.0, 0.4483], ["Ga", 0.6667, 0.1667, 0.4483], ["Ga", 0.8333, 0.5, 0.4483], ["Ga", 0.0, 0.8333, 0.4483], ["Ga", 1.0, 0.3333, 0.4483], ["N", 0.0, 0.5, 0.4341], ["N", 0.1667, 0.8333, 0.4341], ["N", 0.0, 0.0, 0.4341], ["N", 0.1667, 0.3333, 0.4341], ["N", 0.3333, 0.6667, 0.4341], ["N", 0.3333, 0.1667, 0.4341], ["N", 0.5, 0.5, 0.4341], ["N", 0.6667, 0.8333, 0.4341], ["N", 0.5, 0.0, 0.4341], ["N", 0.6667, 0.3333, 0.4341], ["N", 0.8333, 0.6667, 0.4341], ["N", 0.8333, 0.1667, 0.4341], ["Ga", 0.0, 0.5, 0.3908], ["Ga", 0.1667, 0.8333, 0.3908], ["Ga", 0.0, 0.0, 0.3908], ["Ga", 0.1667, 0.3333, 0.3908], ["Ga", 0.3333, 0.6667, 0.3908], ["Ga", 0.3333, 0.1667, 0.3908], ["Ga", 0.5, 0.5, 0.3908], ["Ga", 0.6667, 0.8333, 0.3908], ["Ga", 0.5, 0.0, 0.3908], ["Ga", 0.6667, 0.3333, 0.3908], ["Ga", 0.8333, 0.6667, 0.3908], ["Ga", 0.8333, 0.1667, 0.3908], ["N", 0.1667, 0.6667, 0.3767], ["N", 0.3333, 1.0, 0.3767], ["N", 0.1667, 0.1667, 0.3767], ["N", 0.3333, 0.5, 0.3767], ["N", 0.5, 0.8333, 0.3767], ["N", 0.5, 0.3333, 0.3767], ["N", 0.6667, 0.6667, 0.3767], ["N", 0.8333, 1.0, 0.3767], ["N", 0.6667, 0.1667, 0.3767], ["N", 0.8333, 0.5, 0.3767], ["N", 0.0, 0.8333, 0.3767], ["N", 1.0, 0.3333, 0.3767], ["H", 0.3333, 1.0, 0.3541], ["H", 0.1667, 0.1667, 0.3541], ["H", 0.3333, 0.5, 0.3541], ["H", 0.5, 0.8333, 0.3541], ["H", 0.6667, 0.6667, 0.3541], ["H", 0.6667, 0.1667, 0.3541], ["H", 0.8333, 0.5, 0.3541], ["H", 0.0, 0.8333, 0.3541], ["H", 1.0, 0.3333, 0.3541], ["Ga", 0.0028, 0.5072, 0.9995], ["Ga", 0.1709, 0.8372, 0.9997], ["Ga", 0.0048, 0.0016, 0.0007], ["Ga", 0.1722, 0.3377, 0.9987], ["Ga", 0.3391, 0.6692, 0.0014], ["Ga", 0.3365, 0.1724, 1.0], ["Ga", 0.5059, 0.5084, 0.9976], ["Ga", 0.6723, 0.8409, 0.001], ["Ga", 0.5002, 0.0027, 0.0006], ["Ga", 0.6714, 0.3414, 0.0], ["Ga", 0.8344, 0.6715, 0.9988], ["Ga", 0.8388, 0.1712, 0.0023], ["N", 0.1704, 0.6706, 0.0142], ["N", 0.3352, 0.0044, 0.0144], ["N", 0.1705, 0.1712, 0.0144], ["N", 0.3377, 0.5011, 0.0139], ["N", 0.5037, 0.8389, 0.0145], ["N", 0.5044, 0.3402, 0.0132], ["N", 0.67, 0.6718, 0.0143], ["N", 0.8398, 0.0059, 0.0153], ["N", 0.6697, 0.1715, 0.0138], ["N", 0.8372, 0.5062, 0.0141], ["N", 0.0032, 0.8341, 0.0137], ["N", 0.0057, 0.3415, 0.0135], ["Ga", 0.1669, 0.6672, 0.0573], ["Ga", 0.3332, 0.0005, 0.0574], ["Ga", 0.1673, 0.1675, 0.0572], ["Ga", 0.3342, 0.4994, 0.057], ["Ga", 0.5006, 0.8342, 0.0575], ["Ga", 0.5005, 0.3348, 0.0567], ["Ga", 0.6669, 0.6666, 0.057], ["Ga", 0.8342, 0.0003, 0.0579], ["Ga", 0.6668, 0.1674, 0.0573], ["Ga", 0.8341, 0.5012, 0.0571], ["Ga", 0.0001, 0.8329, 0.057], ["Ga", 0.0018, 0.3353, 0.0571], ["N", 0.0, 0.5, 0.0716], ["N", 0.1667, 0.8333, 0.0716], ["N", 0.0, 0.0, 0.0716], ["N", 0.1667, 0.3333, 0.0716], ["N", 0.3333, 0.6667, 0.0716], ["N", 0.3333, 0.1667, 0.0716], ["N", 0.5, 0.5, 0.0716], ["N", 0.6667, 0.8333, 0.0716], ["N", 0.5, 0.0, 0.0716], ["N", 0.6667, 0.3333, 0.0716], ["N", 0.8333, 0.6667, 0.0716], ["N", 0.8333, 0.1667, 0.0716], ["Ga", 0.0, 0.5, 0.1149], ["Ga", 0.1667, 0.8333, 0.1149], ["Ga", 0.0, 0.0, 0.1149], ["Ga", 0.1667, 0.3333, 0.1149], ["Ga", 0.3333, 0.6667, 0.1149], ["Ga", 0.3333, 0.1667, 0.1149], ["Ga", 0.5, 0.5, 0.1149], ["Ga", 0.6667, 0.8333, 0.1149], ["Ga", 0.5, 0.0, 0.1149], ["Ga", 0.6667, 0.3333, 0.1149], ["Ga", 0.8333, 0.6667, 0.1149], ["Ga", 0.8333, 0.1667, 0.1149], ["N", 0.1667, 0.6667, 0.1291], ["N", 0.3333, 1.0, 0.1291], ["N", 0.1667, 0.1667, 0.1291], ["N", 0.3333, 0.5, 0.1291], ["N", 0.5, 0.8333, 0.1291], ["N", 0.5, 0.3333, 0.1291], ["N", 0.6667, 0.6667, 0.1291], ["N", 0.8333, 1.0, 0.1291], ["N", 0.6667, 0.1667, 0.1291], ["N", 0.8333, 0.5, 0.1291], ["N", 0.0, 0.8333, 0.1291], ["N", 1.0, 0.3333, 0.1291], ["Ga", 0.1667, 0.6667, 0.1723], ["Ga", 0.3333, 1.0, 0.1723], ["Ga", 0.1667, 0.1667, 0.1723], ["Ga", 0.3333, 0.5, 0.1723], ["Ga", 0.5, 0.8333, 0.1723], ["Ga", 0.5, 0.3333, 0.1723], ["Ga", 0.6667, 0.6667, 0.1723], ["Ga", 0.8333, 1.0, 0.1723], ["Ga", 0.6667, 0.1667, 0.1723], ["Ga", 0.8333, 0.5, 0.1723], ["Ga", 0.0, 0.8333, 0.1723], ["Ga", 1.0, 0.3333, 0.1723], ["N", 0.0, 0.5, 0.1865], ["N", 0.1667, 0.8333, 0.1865], ["N", 0.0, 0.0, 0.1865], ["N", 0.1667, 0.3333, 0.1865], ["N", 0.3333, 0.6667, 0.1865], ["N", 0.3333, 0.1667, 0.1865], ["N", 0.5, 0.5, 0.1865], ["N", 0.6667, 0.8333, 0.1865], ["N", 0.5, 0.0, 0.1865], ["N", 0.6667, 0.3333, 0.1865], ["N", 0.8333, 0.6667, 0.1865], ["N", 0.8333, 0.1667, 0.1865], ["Ga", 0.0, 0.5, 0.2298], ["Ga", 0.1667, 0.8333, 0.2298], ["Ga", 0.0, 0.0, 0.2298], ["Ga", 0.1667, 0.3333, 0.2298], ["Ga", 0.3333, 0.6667, 0.2298], ["Ga", 0.3333, 0.1667, 0.2298], ["Ga", 0.5, 0.5, 0.2298], ["Ga", 0.6667, 0.8333, 0.2298], ["Ga", 0.5, 0.0, 0.2298], ["Ga", 0.6667, 0.3333, 0.2298], ["Ga", 0.8333, 0.6667, 0.2298], ["Ga", 0.8333, 0.1667, 0.2298], ["N", 0.1667, 0.6667, 0.244], ["N", 0.3333, 1.0, 0.244], ["N", 0.1667, 0.1667, 0.244], ["N", 0.3333, 0.5, 0.244], ["N", 0.5, 0.8333, 0.244], ["N", 0.5, 0.3333, 0.244], ["N", 0.6667, 0.6667, 0.244], ["N", 0.8333, 1.0, 0.244], ["N", 0.6667, 0.1667, 0.244], ["N", 0.8333, 0.5, 0.244], ["N", 0.0, 0.8333, 0.244], ["N", 1.0, 0.3333, 0.244], ["H", 0.3333, 1.0, 0.2665], ["H", 0.1667, 0.1667, 0.2665], ["H", 0.3333, 0.5, 0.2665], ["H", 0.5, 0.8333, 0.2665], ["H", 0.6667, 0.6667, 0.2665], ["H", 0.6667, 0.1667, 0.2665], ["H", 0.8333, 0.5, 0.2665], ["H", 0.0, 0.8333, 0.2665], ["H", 1.0, 0.3333, 0.2665], ["O", 0.294, 0.6881, 0.7168], ["Zr", 0.4822, 0.6728, 0.8367], ["Zr", 0.1584, 0.6998, 0.8688], ["O", 0.1559, 0.3174, 0.958], ["Zr", 0.0098, 0.119, 0.7463], ["O", 0.4693, 0.9804, 0.659], ["O", 0.6934, 0.0111, 0.7902], ["O", 0.118, 0.6374, 0.7769], ["O", 0.5437, 0.465, 0.7921], ["Zr", 0.3311, 0.0809, 0.8586], ["O", 0.5783, 0.0553, 0.7072], ["O", 0.3317, 0.4644, 0.8317], ["O", 0.6514, 0.3188, 0.6623], ["O", 0.7487, 0.3216, 0.8265], ["Zr", 0.6786, 0.172, 0.9381], ["Zr", 0.6178, 0.0199, 0.7509], ["O", 0.6321, 0.5687, 0.7292], ["Zr", 0.487, 0.8417, 0.6885], ["O", 0.3112, 0.8412, 0.9066], ["O", 0.3124, 0.1253, 0.6618], ["O", 0.0159, 0.969, 0.7208], ["Zr", 0.0553, 0.014, 0.812], ["O", 0.697, 0.3523, 0.9589], ["Zr", 0.5059, 0.8733, 0.8881], ["O", 0.9131, 0.92, 0.7793], ["O", 0.7027, 0.5605, 0.9053], ["O", 0.5018, 0.026, 0.9595], ["O", 0.8441, 0.1727, 0.9604], ["O", 0.5207, 0.1627, 0.9112], ["Sr", 0.1131, 0.3643, 0.8647], ["O", 0.2666, 0.0966, 0.8985], ["Zr", 0.845, 0.0055, 0.8706], ["O", 0.8434, 0.1539, 0.6618], ["O", 0.8657, 0.5962, 0.8381], ["O", 0.9593, 0.1212, 0.8306], ["O", 0.1556, 0.5572, 0.8998], ["Sr", 0.664, 0.7391, 0.769], ["O", 0.3256, 0.686, 0.6612], ["O", 0.7893, 0.3415, 0.9067], ["O", 0.5107, 0.3126, 0.7105], ["O", 0.0033, 0.1541, 0.8964], ["Zr", 0.6585, 0.7093, 0.9335], ["Sr", 0.8823, 0.302, 0.7014], ["O", 0.0134, 0.9813, 0.6595], ["Zr", 0.8385, 0.7089, 0.8725], ["O", 0.3423, 0.17, 0.9593], ["Zr", 0.3496, 0.0635, 0.7591], ["Zr", 0.3085, 0.6843, 0.7633], ["O", 0.3816, 0.2635, 0.7605], ["O", 0.0996, 0.2668, 0.7175], ["O", 0.3341, 0.6593, 0.9613], ["O", 0.3117, 0.0338, 0.7153], ["Zr", 0.3287, 0.0193, 0.9336], ["O", 0.1663, 0.8228, 0.6578], ["Zr", 0.6226, 0.3943, 0.7523], ["Sr", 0.4567, 0.3529, 0.92], ["O", 0.5144, 0.714, 0.906], ["Zr", 0.8419, 0.5276, 0.9306], ["O", 0.8187, 0.6499, 0.6626], ["Zr", 0.1351, 0.9511, 0.6879], ["Sr", 0.9857, 0.7579, 0.7556], ["O", 0.685, 0.8524, 0.9611], ["Zr", 0.001, 0.1522, 0.9405], ["Zr", 0.3178, 0.3612, 0.7928], ["O", 0.4966, 0.0399, 0.8592], ["O", 0.0068, 0.5404, 0.958], ["O", 0.8195, 0.6616, 0.958], ["O", 0.6438, 0.622, 0.846], ["O", 0.1966, 0.8425, 0.9586], ["O", 0.6198, 0.8241, 0.6619], ["O", 0.3108, 0.4954, 0.763], ["O", 0.6387, 0.8733, 0.8549], ["O", 0.1766, 0.9627, 0.7816], ["Zr", 0.6613, 0.4627, 0.8262], ["O", 0.7776, 0.4407, 0.7205], ["O", 0.0743, 0.7601, 0.709], ["Zr", 0.6788, 0.502, 0.6888], ["O", 0.8123, 0.1777, 0.8591], ["O", 0.1896, 0.8822, 0.8502], ["O", 0.8243, 0.0984, 0.7354], ["O", 0.3565, 0.7282, 0.8571], ["Zr", 0.1988, 0.6668, 0.9374], ["Zr", 0.8167, 0.1742, 0.8141], ["O", 0.8094, 0.8431, 0.9001], ["O", 0.0127, 0.4931, 0.663], ["O", 0.9815, 0.6718, 0.8968], ["O", 0.4014, 0.9032, 0.7617], ["O", 0.0094, 0.0043, 0.9603], ["O", 0.0777, 0.5403, 0.8401], ["O", 0.5386, 0.3092, 0.857], ["O", 0.5244, 0.5302, 0.9571], ["O", 0.5056, 0.4858, 0.6653], ["O", 0.6829, 0.0426, 0.9049], ["Sr", 0.3498, 0.4157, 0.713], ["O", 0.9305, 0.8931, 0.8483], ["Zr", 0.9545, 0.5047, 0.805], ["Zr", 0.1484, 0.6655, 0.6838], ["Zr", 0.6634, 0.2257, 0.8715], ["O", 0.5777, 0.1856, 0.7615], ["O", 0.7939, 0.5174, 0.7821], ["O", 0.5779, 0.8336, 0.7287], ["O", 0.122, 0.1975, 0.7837], ["Sr", 0.8283, 0.9644, 0.6887], ["Zr", 0.4862, 0.1525, 0.6854], ["O", 0.9485, 0.334, 0.7898], ["O", 0.4646, 0.7202, 0.7957], ["O", 0.2607, 0.1633, 0.8276]]}, "definitions": "The barrier for holes is the channel's valence edge less the insulator's, and that for electrons is the insulator's conduction edge less the channel's. By our own rule, the glass's valence edge passes over one filled level for every 20 anions, which in oxides usually puts it 0.2 to 0.7 eV under the highest, and with nitrogen can put it further. Its conduction edge passes over up to as many empty levels that are spread over fewer than ten atoms.", "run_times": ["r²SCAN and HSE06 on the channel's crystal (4 atoms): 11 s on 16 vCPUs (Intel Xeon).", "melt, quench and vibrations of the glass with PET-MAD, 6 runs (98 atoms): 1,783 to 4,442 s each on 4 vCPUs (AMD EPYC).", "r²SCAN relaxation of the glass in the DFT code, 6 runs (98 atoms): 86 to 854 s each on 16 vCPUs (AMD EPYC).", "levels of the glass in the DFT code, once with HSE06 and twice with dielectric-dependent PBE0, 6 runs (98 atoms): 192 to 297 s each on 16 vCPUs (AMD EPYC, Intel Xeon).", "melt and quench of the insulator on the channel with PET-MAD, 10 runs (275 atoms): 1,484 to 3,300 s each on 16 vCPUs (AMD EPYC).", "r²SCAN relaxation of the stack in the DFT code, 10 runs (365 atoms): 308 to 702 s each on 16 vCPUs (AMD EPYC, Intel Xeon)."]}